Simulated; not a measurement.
{"formula": "SrLaGa3O7", "space_group": "Cmm2", "property": "lattice thermal conductivity", "of": {"temperature_K": 600}, "method": {"name": "the phonons' Boltzmann equation with three-phonon, four-phonon and isotope scattering, and wave-like tunnelling between branches, on forces from r²SCAN", "program": "The DFT code, phono3py 4.13 and FourPhonon 1.3, with our own scripts for the force constants", "known_error": "In our tests near 300 K, some in PBEsol, crystals that were too anharmonic for this method or had imaginary modes came out at 0.3 to 4 times the measured value."}, "notes": ["The crystal is taken as perfectly ordered, and any mixing of its elements on one kind of site, as in a solid solution, would usually lower the conductivity, and greatly if their masses differ widely.", "An element's sites are numbered in the order in which the structure lists them.", "Wavevectors q are in the reciprocal axes of the conventional cell.", "The remaining notes are on the crystal's structure and ground state.", "The gap in r²SCAN is typically 20 to 30% too narrow, by our tests."], "caution": "Some of these results are doubtful; see the notes after them.", "structure": {"cell": {"a": 11.395, "b": 11.372, "c": 5.336}, "sites": [["Sr", "4e", 0, 0.1616, 0], ["La", "4d", 0.3364, 0, 0.0173], ["Ga", "4c", 0.25, 0.25, 0.51], ["Ga", "4d", 0.144, 0, 0.4751], ["Ga", "4e", 0, 0.3565, 0.5426], ["O", "2a", 0, 0, 0.3273], ["O", "2b", 0, 0.5, 0.7067], ["O", "4d", 0.1485, 0, 0.8119], ["O", "4e", 0, 0.3683, 0.205], ["O", "8f", 0.1264, 0.2918, 0.7114], ["O", "8f", 0.2158, 0.1241, 0.305]], "relaxed_in": "r²SCAN", "starting_structure": "a calculated one from the Alexandria database"}, "values": {"conductivity_W_per_m_K": null}, "ground_state": {"method": "r²SCAN", "program": "dft", "energy_above_hull_meV_per_atom": 0, "magnetic_order": "none"}, "notes_on_the_results": {"notes": ["The conductivity isn't settled, since at 600 K the calculated widths of its phonons are on average 10.6% of their frequencies, and we trust this perturbation theory only up to 8%. The fitted force constants give no imaginary phonon.", "The solution itself came to 1.07 W/(m K), as a mean over directions. That and the figures below may be far off, and count as no values. In our tests, crystals that were too anharmonic mostly came out at 0.4 to 0.9 times their measured conductivities, but CuI at 4 times. The force constants were fitted to the forces in 70 randomly displaced supercells, with Born charges found by perturbation theory with r²SCAN.", "By direction, the solution came to 1.17 W/(m K) along a, 1.09 along b and 0.95 along c.", "The heat capacity is 2.67 MJ/(m³ K). In displacements as large as classical thermal motion's, the cubic forces are 24% of the harmonic ones. The strongest bonds set that figure, which says little of a loosely held atom. Over all the modes, most of which carry little heat, the phonons' widths are on average 10.6% of their frequencies. Four-phonon collisions make 35% of the scattering of those that carry the heat.", "Half of the heat is carried by phonons below 65 cm⁻¹, and nine tenths below 383, in a spectrum that reaches 819. Half is carried by free paths of over 1.5 nm, in modes that hold 0.96% of the heat capacity. Half is carried by phonons that are faster than 2.5 km/s, and half by those that live longer than 0.65 ps. These medians follow whichever modes still carry the heat, so more scattering can raise them.", "By frequency, in steps of 100 cm⁻¹ from zero, the shares of the heat are 60, 15, 6, 11, 1 and 4%, with 4% above 600. By branch, counted from the lowest at each wavevector, the first 6 carry 7, 32, 8, 4, 4 and 3%, and the other 66 together 42%.", "These are the 8 modes with the largest shares of the heat on this mesh of 162 wavevectors, each with its number of equivalent wavevectors, its frequency, speed and lifetime, and their joint share: branch 2 at q = (0, 1/3, 1/9), ×4, 37 cm⁻¹, 3.0 km/s, 7.0 ps, 7.5%; branch 2 at q = (1/3, 0, 1/9), ×4, 38 cm⁻¹, 3.0 km/s, 5.9 ps, 6.6%; branch 3 at q = (0, 0, 1/9), ×2, 40 cm⁻¹, 5.7 km/s, 4.0 ps, 6.0%; branch 2 at q = (1/3, 0, 0), ×2, 28 cm⁻¹, 2.7 km/s, 6.4 ps, 3.6%; branch 2 at q = (0, 0, 1/9), ×2, 19 cm⁻¹, 2.7 km/s, 7.3 ps, 2.5%; branch 2 at q = (0, 1/3, 2/9), ×4, 52 cm⁻¹, 2.7 km/s, 3.6 ps, 2.5%; branch 4 at q = (1/3, 0, 0), ×2, 59 cm⁻¹, 5.7 km/s, 0.85 ps, 2.2%; branch 1 at q = (0, 1/3, 0), ×2, 26 cm⁻¹, 2.6 km/s, 3.4 ps, 1.9%. The modes nearest Γ also stand for the longer waves that the mesh misses, so their shares, and those of the lowest frequencies, depend on the mesh. The four-phonon rates are sampled at random, so the lifetime and share of a mode that is scattered mostly that way can be far off.", "It would be 34% higher without four-phonon scattering, the same with one isotope of each element, and the same by relaxation times, which treat every collision as resisting the flow. Tunnelling between modes gives 63% of it, or 0.68 W/(m K), which is left out of the shares of the heat above. Our own correction for the longest sound waves, which phono3py's mesh samples poorly, gives 5% of the conductivity. In grains of 100 nm, whose walls scatter every phonon, it is 1.05 W/(m K), or 98% as much. That includes 0.68 W/(m K) of tunnelling, which was calculated again with the walls' scattering added to the modes' widths. Of the heat in those grains, tunnelling aside, half is carried below 73 cm⁻¹ and nine tenths below 390, and the lowest three branches carry 43%. With tunnelling, the conductivity within such a grain is 1.15 W/(m K) along a, 1.08 along b and 0.91 along c. Tunnelling isn't calculated again for the mean values without four-phonon scattering and with one isotope of each element, but is held at 0.68 W/(m K).", "By the fitted force constants, the lowest optical mode at Γ is 59 cm⁻¹, with 60% of its kinetic energy on La and 26% on Sr; and the lowest mode of the waves that double the cell, at q = (1/2, 1/2, 0), is 42 cm⁻¹, with 34% of its kinetic energy on La, 28% on O (10% on O6), 24% on Ga (11% on Ga3) and 15% on Sr. A mode can be low because its atoms are heavy, so these shares needn't show which atom is held most loosely.", "At 600 K its phonons are strongly damped. Heat then also shifts their frequencies, which is left out, and can change the value by a third or more.", "A separate calculation of its harmonic spectrum, by frozen waves, found no imaginary mode at its own wavevectors."]}, "run_times": {"this_property": ["Drawing of randomly displaced supercells: 3 s on 4 vCPUs (AMD EPYC).", "r²SCAN single point, 74 runs: from 8 s (72 atoms, 4 k-points) to 41 s (120 atoms, 2×2×2 k-mesh) on 16 vCPUs (AMD EPYC), summing to 19 min.", "r²SCAN DFPT permittivity and Born charges with their ground state (24 atoms, 24 k-points, further k-points of its own for the field's response): 27 s on 16 vCPUs (AMD EPYC).", "phono3py and FourPhonon, phonon Boltzmann transport with three-phonon scattering and randomly sampled four-phonon processes, after a fit of force constants to given forces (24 atoms, 162 three-phonon q-points): 5.7 min on 16 vCPUs (AMD EPYC).", "Together these used 6.7 vCPU-hours."]}}